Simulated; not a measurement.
{"formula": "BaPt3", "space_group": "R-3m", "property": "optical response and colour of a metal", "method": {"name": "r²SCAN", "program": "dft", "known_error": "In our tests on 21 metals, its reflectance near 633 nm missed the measured one by 4 percentage points in the median, but by 19 to 28 in copper, TiN and AuAl₂, and in an earlier test by 38 in VN."}, "notes": ["The spectrum is that of independent particles, without local fields or spin–orbit coupling. The free electrons' damping isn't calculated, but taken as 0.1 eV. The transitions between bands are smeared by 0.1 eV, and their lifetimes, which would smooth peaks and dips, are left out.", "The lowest plasmon is taken as the first energy at which ε₁ rises through zero with an ε₂ under 2, or under 5 if that zero is sharp. The strongest peak of energy loss can lie far higher. Over 8 eV ε₁ often grazes zero, so the plasmon can be many eV wide, and another zero could have counted. Its energy hasn't been tested against measurement."], "structure": {"cell": {"a": 4.576, "c": 16.3}, "sites": [["Ba", "3a", 0, 0, 0], ["Pt", "3b", 0, 0, 0.5], ["Pt", "6c", 0, 0, 0.182]], "relaxed_in": "r²SCAN", "starting_structure": "a calculated one from the Alexandria database"}, "values": {"unscreened_plasma_energy_of_free_electrons_eV": 5.57, "least_unscreened_plasma_energy_over_polarisations_eV": 1.54, "polarisation_of_plasmon_and_onset": "across c", "lowest_plasmon_eV": 20.43, "interband_onset_eV": null, "reflectance_percent": {"450 nm": 50, "550 nm": 55, "633 nm": 55, "650 nm": 55}, "permittivity_at_633_nm": {"ε1": -3.9, "ε2": 9.1}, "interband_ε2": {"0.5 eV": 25, "0.75 eV": 26, "1 eV": 18, "1.25 eV": 11, "1.5 eV": 7.9, "2 eV": 8.5, "3 eV": 6.7, "5 eV": 5.4}, "plasmonic_quality_−ε1/ε2_at_633_nm": 0.43, "colour_CIELAB": {"L*": 79, "a*": -1, "b*": 5, "C*": 5}, "sunlight_absorbed_by_an_opaque_piece_percent": 41, "daylight_through_a_10_nm_film_percent": 36, "width_of_hyperbolic_range_eV": 1.22, "absorption_of_a_small_sphere_in_water_um2_per_um3": {"400 to 700 nm": 18, "700 to 1350 nm": 2.8}, "mean_interband_ε2_from_800_to_2500_nm": 18}, "ground_state": {"method": "r²SCAN", "program": "dft", "energy_above_hull_meV_per_atom": 0, "magnetic_order": "none"}, "notes_on_the_results": {"notes": ["A reflectance is a flat surface's at normal incidence, and the colour is that of its mirror reflection in daylight. They and ε are means over polarisations. The film is free-standing, and the sunlight is AM1.5G. The sphere is far smaller than the wavelength, and a value for a range is a mean over photon energy.", "The crystal is so anisotropic that the film is calculated from the whole tensor of ε, and not from its mean. The film's value is the daylight that passes through flat grains which are much wider than the wavelength, averaged over all their orientations, for unpolarised light that falls face on. A single crystal 10 nm thick would pass 26 to 47%, depending on its orientation. A film whose grains are far smaller than its thickness would pass 38%, by Bruggeman's effective medium. We haven't tested either model of the grains against a measured film, and grains of a size between them can give a value outside both.", "The free electrons' plasma energy is 5.57 eV (6.7 across c and 1.5 along c). The plasmon is given for light polarised across c, where the crystal conducts best. That polarisation's ε₁ first rises through zero at 6.07 eV, but with an ε₂ of 2.4 that is too damped to count as a plasmon. With such a loss a zero counts only if its width is under a fifth of its energy, and this one's width is 1.54 eV. The lowest zero that is sharp, or has little loss, is the plasmon at 20.43 eV.", "Up to 8 eV, the mean ε₂ of the transitions between bands has a local peak of 8.2 at 3.8 eV. For light polarised across c, the ε₂ of the transitions between bands is already over 1 at 0.3 eV, the lowest energy that is looked at, so no onset is given. A clear window, in which it stays under 1 just above the plasmon, is looked for only where the plasmon lies under 5 eV.", "At 633 nm, by axis, ε is −11 + 13i across c and 11 + 2.1i along c. Depending on the polarisation, it reflects 69% across c and 29% along c, a contrast of 39 points by the unrounded values.", "The absorption of a small sphere of it in water has no strong, clear peak between 0.5 and 5 eV, but rises to 92 μm² per μm³ by 5 eV. The sphere's plasmon needs ε₁ near −3.5 and a small ε₂.", "From 0.54 eV to 1.76 eV the crystal is hyperbolic: ε₁ is negative for one polarisation and positive for another, and in both larger in size than ε₂. The loss matters least at 0.58 eV, where ε is −125 + 60i across c and 3.1 + 1.4i along c. Its lower end is set by the positive ε₁, and just beyond it ε is 1.7 + 1.7i along c. Its upper end is set by the negative ε₁, and just beyond it ε is −12 + 12i across c."]}, "run_times": {"this_property": ["r²SCAN single point with independent-particle optics (4 atoms, 675 k-points, 48 empty bands): 4.5 min on 4 vCPUs (AMD EPYC)."]}}